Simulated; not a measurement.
{"subject": "A step of wet etching: the Si–N bond of Si(CH₃)₂(NH₂)–NHSiH₃, attacked in water by H₂F₃⁻, with 3 further water molecules", "context": "The cluster is a free molecule that stands for one site of SiCN, with no lattice to hold it. The etchant is met in concentrated HF. Clusters and etchants are crossed systematically, so this needn't be a workable etch, and one step's rate isn't a film's etch rate.", "cluster_smiles": "C[Si:1](C)(N)[NH:2][SiH3]", "etchant_smiles": "[F-:3].F.F", "numbered_atoms": "1 is the centre, 2 leaves it, and 3 or an atom like it attacks. Protons on N, O, S and halogens are free to move, so the names are of the starting forms.", "total_charge": -1, "method": {"search": "A learned potential (OrbMol-v2), with a correction for the solvent that we fitted to DFT, searched at random for the complexes, intermediates and saddles, with protons passing directly or by way of the other molecules. It kept only paths on which the named etchant breaks the named bond, though a water may bind the centre too, and which leave the cluster's other bonds whole. So an attack by another of the molecules, on another bond or on a capping group may be faster. Most of that search ran on a quicker network that we taught to copy the potential, which then refined the lowest. All structures are closed shells, so no path by way of radicals, or of the solid's own electrons and holes, was searched.", "structures_and_vibrations": "B3LYP-D4 in PySCF, in a C-PCM continuum of water with SMD's radii (but at least 2 Å for metals), then converged the lowest candidates, followed each saddle downhill to both its ends by relaxations in short steps, and gave the vibrations, by differences of its forces. Its basis is def2-SVP on H to F, and def2-TZVP on heavier atoms without the main groups' f functions, with diffuse functions on N, chalcogens and halogens. Every structure, vibration and energy here is from DFT or beyond. ", "energies": "Final energies are single points by PySCF, in the def2-TZVPD basis with density fitting, in SMD's continuum of water at 25 °C, with SMD18's radii for Br and I and at least 2 Å for each metal. Elements past Kr have def2's scalar-relativistic core potentials, and there is no other relativity, no spin–orbit coupling and no counterpoise correction. The second continuum is C-PCM, with 1.2 times the van der Waals radii (1.32 Å for H, and at least 2.4 Å for metals) and no surface tensions. The values in a vacuum are on the same structures. There most ions with two or more negative charges don't bind their last electrons, which only the basis holds in. CCSD(T) is a composite estimate of its basis limit in a vacuum, with ωB97M-V's solvation energy added: Hartree–Fock in quadruple zeta, MP2's correlation extrapolated from triple and quadruple zeta (both by PySCF), and Psi4's DLPNO-CCSD(T) less its local MP2 in triple zeta, with its normal cut-offs, but for a tight one on pairs and looser ones on triples. The bases are jun-cc-pV(n+d)Z for H, B to F and Al to Cl, cc-pwCVnZ for the d block, and aug-cc-pwCVnZ less its highest diffuse shell for the heavier p block, with core potentials from Cu on. The d block's outer cores and the heavier p block's d shells are correlated, and other cores are frozen. On 14 small reactions of ours, the local approximation was 0.014 eV (0.6% of their mean size) from canonical CCSD(T) on average, and at most 0.04 eV (3%), and bound every complex a little too weakly.", "charges_and_bond_orders": "Charges, Wiberg's bond orders (both in intrinsic atomic orbitals) and frontier levels are ωB97M-V's in SMD. Atoms are numbered by their lines in that point's own structure, and angles are in degrees.", "free_energies": "A free energy adds to each method's energy the zero-point and thermal terms of a rigid rotor and harmonic oscillator, with Grimme's free-rotor entropy for soft modes, at 1 mol/L. Each state is the lowest arrangement that was found for it, with no symmetry number or entropy of conformers, so values are for one bond. Changes of conformer and of hydrogen bonds, the moves of protons away from an intermediate's centre or within the reactants' and products' complexes, and a metal's uptake of water are all taken to be fast.", "barriers_and_rates": "The barrier is the largest rise in free energy along the path, from the separate reactants, their complex, or any intermediate that is reached before that rise's top. B3LYP-D4, with estimated thermal terms, judges which minima off the path are so reached. But where such a minimum seemed deep enough to raise the barrier, and its way in lay within about 30 kJ/mol of that top, ωB97M-V at 25 °C settles it for all methods. Every method's barrier is along the path that is lowest by ωB97M-V, which needn't be its own lowest. Rates are Eyring's, with no tunnelling or recrossing. The continuum is that of pure water at 25 °C at every temperature, which is a rough stand-in for a hot or concentrated bath, and its own entropy is counted in the energy. Bringing molecules together costs a gas's entropy here, so a barrier from the separate reactants probably grows too fast with temperature, by roughly 15 kJ/mol in 100 K, and these rates give no reliable activation energy."}, "known_errors": "These calculations missed their check against measurements, in every method. On 31 measured rates of molecules in water, ωB97M-V's barriers are 13 kJ/mol (17%) off on average, which is over a hundredfold in rate. It orders 49 of 53 clearly different pairs of molecules' rates rightly, but its differences are about as far off as the measured ones are large. Against 19 etch rates of Si, Ge and their compounds, each taken as one site's barrier, it's 27 kJ/mol (30%) off, and orders only 16 of 21 clear pairs rightly, so it doesn't predict selectivities. Its 22 activation energies are 30 kJ/mol (51%) too low on average. No molecule tested an oxidation, fluoride's attack on Si, or any bond of Si or Ge but Si–O, and nothing tested HfO₂, ZrO₂, a low-k film or any III–V compound but AlN. For Si–N bonds, ωB97M-V's barriers are 38 kJ/mol (40%) too low on average against six etch rates of silicon nitride, and they wrongly make it faster than silica in dilute HF. In our own tests, three new searches in place of the one, with an earlier and less thorough way of following them up, moved 102 barriers by 4 kJ/mol (6%) on average, 13 of them by over 10, and by at most 26. Converging and vibrating the structures again in a triple-zeta basis on every atom moved 21 smaller cases' barriers by 1.2 kJ/mol (1.4%) on average, and by at most 4. The forces leave out the grid's response. Adding it, on a finer grid, moved 34 structures' free energies by 0.3 kJ/mol on average (0.4% of a typical barrier), and by at most 3.", "separate_reactants": {"about": "The zero of every level is the cluster alone at 1 mol/L, and the etchant together with its waters at 1 mol/L, each in the continuum.", "cluster": {"centre": "Si2", "centre's_charge": 1.62, "centre's_neighbours": [{"atoms": "Si2–N5", "group": "NH(Si), which leaves", "length_ang": 1.748, "bond_order": 0.73, "charge": -1.2, "hydrogen_bonds_accepted": 0}, {"atoms": "Si2–C1", "group": "CH₃", "length_ang": 1.865, "bond_order": 0.81, "charge": -0.91, "angle_from_the_leaving_atom": 110}, {"atoms": "Si2–C3", "group": "CH₃", "length_ang": 1.864, "bond_order": 0.81, "charge": -0.91, "angle_from_the_leaving_atom": 109}, {"atoms": "Si2–N4", "group": "NH₂", "length_ang": 1.728, "bond_order": 0.83, "charge": -1.04, "hydrogen_bonds_accepted": 0, "angle_from_the_leaving_atom": 109}], "highest_filled_eV": -9.219, "lowest_empty_eV": 0.959, "imaginary_modes_counted_as_real_per_cm": ["16i"]}, "etchant_with_its_waters": {"molecules": "HF₂⁻ + HF + 3 H₂O", "highest_filled_eV": -11.493}}, "mechanism": "associative: the centre takes a new group, and the bond breaks afterwards", "lowest_path_found": [{"point": "the reactants' complex", "molecules": "Si₂C₂H₁₃N₂⁺ + HF₂⁻ + F⁻ + 3 H₂O", "free_energy_at_25_C_kJ_per_mol": {"ωB97M-V": -9.7, "PBE0-D3(BJ)": -9.6, "r²SCAN-D4": -15.2, "LC-ωPBE-D3(BJ)": -9.4, "ωB97M-V in C-PCM": 11.5}, "energy_without_thermal_terms_by_ωB97M-V_kJ_per_mol": -80.6, "centre": "Si2", "centre's_charge": 1.61, "centre's_neighbours": [{"atoms": "Si2–N5", "group": "NH(Si), which leaves", "length_ang": 1.711, "bond_order": 0.86, "charge": -1.18, "hydrogen_bonds_accepted": 0}, {"atoms": "Si2–C1", "group": "CH₃", "length_ang": 1.849, "bond_order": 0.86, "charge": -0.91, "angle_from_the_leaving_atom": 113}, {"atoms": "Si2–C3", "group": "CH₃", "length_ang": 1.848, "bond_order": 0.88, "charge": -0.9, "angle_from_the_leaving_atom": 113}, {"atoms": "Si2–N4", "group": "NH₃", "length_ang": 1.845, "bond_order": 0.58, "charge": -0.8, "hydrogen_bonds_accepted": 0, "angle_from_the_leaving_atom": 106}]}, {"point": "saddle 1", "what": "Between the two ends of its descents, Si2–F7 forms and H26 moves from F8 to F9.", "unstable_mode_per_cm": "63i", "that_mode_mostly_changes": ["Si2–F7"], "free_energy_at_25_C_kJ_per_mol": {"ωB97M-V": 9.4, "PBE0-D3(BJ)": 24.2, "r²SCAN-D4": 10.7, "LC-ωPBE-D3(BJ)": 14.4, "ωB97M-V in C-PCM": 34.3}, "energy_without_thermal_terms_by_ωB97M-V_kJ_per_mol": -57.5, "centre": "Si2", "centre's_charge": 1.59, "centre's_neighbours": [{"atoms": "Si2–N5", "group": "NH(Si), which leaves", "length_ang": 1.719, "bond_order": 0.83, "charge": -1.17, "hydrogen_bonds_accepted": 0}, {"atoms": "Si2–C1", "group": "CH₃", "length_ang": 1.859, "bond_order": 0.84, "charge": -0.9, "angle_from_the_leaving_atom": 123}, {"atoms": "Si2–C3", "group": "CH₃", "length_ang": 1.853, "bond_order": 0.86, "charge": -0.9, "angle_from_the_leaving_atom": 115}, {"atoms": "Si2–N4", "group": "NH₃", "length_ang": 1.899, "bond_order": 0.54, "charge": -0.77, "hydrogen_bonds_accepted": 0, "angle_from_the_leaving_atom": 96}, {"atoms": "Si2–F7", "group": "F", "length_ang": 2.546, "bond_order": 0.1, "charge": -0.65, "hydrogen_bonds_accepted": 3, "angle_from_the_leaving_atom": 78}], "other_changing_bonds": [{"atoms": "F8–H26", "length_ang": 1.101, "bond_order": 0.45}, {"atoms": "F9–H26", "length_ang": 1.19, "bond_order": 0.37}]}, {"point": "intermediate 1", "what": "an adduct", "molecules": "Si₂C₂H₁₃N₂F + HF₂⁻ + 3 H₂O", "free_energy_at_25_C_kJ_per_mol": {"ωB97M-V": -25.3, "PBE0-D3(BJ)": -14.5, "r²SCAN-D4": -25.5, "LC-ωPBE-D3(BJ)": -15.1, "ωB97M-V in C-PCM": -14.6}, "energy_without_thermal_terms_by_ωB97M-V_kJ_per_mol": -104.0, "centre": "Si2", "centre's_charge": 1.63, "centre's_neighbours": [{"atoms": "Si2–N5", "group": "NH(Si), which leaves", "length_ang": 1.764, "bond_order": 0.75, "charge": -1.16, "hydrogen_bonds_accepted": 1}, {"atoms": "Si2–C1", "group": "CH₃", "length_ang": 1.881, "bond_order": 0.8, "charge": -0.9, "angle_from_the_leaving_atom": 120}, {"atoms": "Si2–C3", "group": "CH₃", "length_ang": 1.882, "bond_order": 0.81, "charge": -0.9, "angle_from_the_leaving_atom": 121}, {"atoms": "Si2–N4", "group": "NH₃", "length_ang": 2.091, "bond_order": 0.37, "charge": -0.78, "hydrogen_bonds_accepted": 0, "angle_from_the_leaving_atom": 87}, {"atoms": "Si2–F7", "group": "F", "length_ang": 1.759, "bond_order": 0.45, "charge": -0.66, "hydrogen_bonds_accepted": 0, "angle_from_the_leaving_atom": 89}]}, {"point": "saddle 2", "what": "Between the two ends of its descents, H28 moves from O10 to N5.", "unstable_mode_per_cm": "954i", "that_mode_mostly_changes": ["N5–H28", "O10–H28"], "free_energy_at_25_C_kJ_per_mol": {"ωB97M-V": 14.9, "PBE0-D3(BJ)": 15.5, "r²SCAN-D4": 1.4, "LC-ωPBE-D3(BJ)": 15.0, "ωB97M-V in C-PCM": 40.4}, "energy_without_thermal_terms_by_ωB97M-V_kJ_per_mol": -68.7, "centre": "Si2", "centre's_charge": 1.62, "centre's_neighbours": [{"atoms": "Si2–N5", "group": "NH₂(Si), which leaves", "length_ang": 1.838, "bond_order": 0.64, "charge": -1.03, "hydrogen_bonds_accepted": 0}, {"atoms": "Si2–C1", "group": "CH₃", "length_ang": 1.871, "bond_order": 0.84, "charge": -0.89, "angle_from_the_leaving_atom": 117}, {"atoms": "Si2–C3", "group": "CH₃", "length_ang": 1.872, "bond_order": 0.84, "charge": -0.89, "angle_from_the_leaving_atom": 119}, {"atoms": "Si2–N4", "group": "NH₃", "length_ang": 2.056, "bond_order": 0.4, "charge": -0.78, "hydrogen_bonds_accepted": 0, "angle_from_the_leaving_atom": 87}, {"atoms": "Si2–F7", "group": "F", "length_ang": 1.764, "bond_order": 0.45, "charge": -0.64, "hydrogen_bonds_accepted": 1, "angle_from_the_leaving_atom": 88}], "other_changing_bonds": [{"atoms": "N5–H28", "length_ang": 1.277, "bond_order": 0.44}, {"atoms": "O10–H28", "length_ang": 1.237, "bond_order": 0.4}]}, {"point": "intermediate 2", "what": "an adduct", "molecules": "Si₂C₂H₁₄N₂F⁺ + 2 F⁻ + 3 H₂O", "free_energy_at_25_C_kJ_per_mol": {"ωB97M-V": -14.1, "PBE0-D3(BJ)": -4.8, "r²SCAN-D4": -16.6, "LC-ωPBE-D3(BJ)": -10.6, "ωB97M-V in C-PCM": 8.6}, "energy_without_thermal_terms_by_ωB97M-V_kJ_per_mol": -99.8, "centre": "Si2", "centre's_charge": 1.64, "centre's_neighbours": [{"atoms": "Si2–N5", "group": "NH₂(Si), which leaves", "length_ang": 1.862, "bond_order": 0.6, "charge": -0.97, "hydrogen_bonds_accepted": 0}, {"atoms": "Si2–C1", "group": "CH₃", "length_ang": 1.87, "bond_order": 0.84, "charge": -0.89, "angle_from_the_leaving_atom": 120}, {"atoms": "Si2–C3", "group": "CH₃", "length_ang": 1.868, "bond_order": 0.84, "charge": -0.9, "angle_from_the_leaving_atom": 115}, {"atoms": "Si2–N4", "group": "NH₃", "length_ang": 2.044, "bond_order": 0.41, "charge": -0.79, "hydrogen_bonds_accepted": 0, "angle_from_the_leaving_atom": 84}, {"atoms": "Si2–F7", "group": "F", "length_ang": 1.746, "bond_order": 0.46, "charge": -0.64, "hydrogen_bonds_accepted": 0, "angle_from_the_leaving_atom": 87}]}, {"point": "saddle 3", "what": "Between the two ends of its descents, Si2–F8 forms.", "unstable_mode_per_cm": "129i", "that_mode_mostly_changes": ["Si2–F8"], "free_energy_at_25_C_kJ_per_mol": {"ωB97M-V": 17.8, "PBE0-D3(BJ)": 34.5, "r²SCAN-D4": 17.9, "LC-ωPBE-D3(BJ)": 26.2, "ωB97M-V in C-PCM": 40.4}, "energy_without_thermal_terms_by_ωB97M-V_kJ_per_mol": -71.8, "centre": "Si2", "centre's_charge": 1.62, "centre's_neighbours": [{"atoms": "Si2–N5", "group": "NH₂(Si), which leaves", "length_ang": 1.953, "bond_order": 0.5, "charge": -0.93, "hydrogen_bonds_accepted": 0}, {"atoms": "Si2–C1", "group": "CH₃", "length_ang": 1.894, "bond_order": 0.8, "charge": -0.88, "angle_from_the_leaving_atom": 156}, {"atoms": "Si2–C3", "group": "CH₃", "length_ang": 1.888, "bond_order": 0.79, "charge": -0.91, "angle_from_the_leaving_atom": 98}, {"atoms": "Si2–N4", "group": "NH₃", "length_ang": 1.967, "bond_order": 0.47, "charge": -0.77, "hydrogen_bonds_accepted": 0, "angle_from_the_leaving_atom": 85}, {"atoms": "Si2–F7", "group": "F", "length_ang": 1.734, "bond_order": 0.48, "charge": -0.62, "hydrogen_bonds_accepted": 0, "angle_from_the_leaving_atom": 84}, {"atoms": "Si2–F8", "group": "F", "length_ang": 2.388, "bond_order": 0.15, "charge": -0.68, "hydrogen_bonds_accepted": 2, "angle_from_the_leaving_atom": 73}]}, {"point": "intermediate 3", "what": "an adduct", "molecules": "Si₂C₂H₁₄N₂F₂ + F⁻ + 3 H₂O", "free_energy_at_25_C_kJ_per_mol": {"ωB97M-V": -21.1, "PBE0-D3(BJ)": 0.5, "r²SCAN-D4": -19.8, "LC-ωPBE-D3(BJ)": -6.6, "ωB97M-V in C-PCM": 2.6}, "energy_without_thermal_terms_by_ωB97M-V_kJ_per_mol": -118.8, "centre": "Si2", "centre's_charge": 1.65, "centre's_neighbours": [{"atoms": "Si2–N5", "group": "NH₂(Si), which leaves", "length_ang": 2.14, "bond_order": 0.35, "charge": -0.94, "hydrogen_bonds_accepted": 0}, {"atoms": "Si2–C1", "group": "CH₃", "length_ang": 1.917, "bond_order": 0.74, "charge": -0.9, "angle_from_the_leaving_atom": 173}, {"atoms": "Si2–C3", "group": "CH₃", "length_ang": 1.917, "bond_order": 0.75, "charge": -0.89, "angle_from_the_leaving_atom": 89}, {"atoms": "Si2–N4", "group": "NH₃", "length_ang": 2.014, "bond_order": 0.43, "charge": -0.75, "hydrogen_bonds_accepted": 0, "angle_from_the_leaving_atom": 84}, {"atoms": "Si2–F7", "group": "F", "length_ang": 1.756, "bond_order": 0.46, "charge": -0.64, "hydrogen_bonds_accepted": 1, "angle_from_the_leaving_atom": 84}, {"atoms": "Si2–F8", "group": "F", "length_ang": 1.761, "bond_order": 0.44, "charge": -0.62, "hydrogen_bonds_accepted": 1, "angle_from_the_leaving_atom": 83}]}, {"point": "saddle 4", "what": "Between the two ends of its descents, Si2–N5 breaks.", "unstable_mode_per_cm": "94i", "that_mode_mostly_changes": ["Si2–N5"], "free_energy_at_25_C_kJ_per_mol": {"ωB97M-V": -24.3, "PBE0-D3(BJ)": -3.7, "r²SCAN-D4": -22.0, "LC-ωPBE-D3(BJ)": -8.7, "ωB97M-V in C-PCM": -2.6}, "energy_without_thermal_terms_by_ωB97M-V_kJ_per_mol": -108.3, "note": "By ωB97M-V, with the thermal terms, it lies under a neighbouring minimum, and so is no barrier from that side.", "centre": "Si2", "centre's_charge": 1.69, "centre's_neighbours": [{"atoms": "Si2–N5", "group": "NH₂(Si), which leaves", "length_ang": 2.485, "bond_order": 0.19, "charge": -0.98, "hydrogen_bonds_accepted": 0}, {"atoms": "Si2–C1", "group": "CH₃", "length_ang": 1.897, "bond_order": 0.76, "charge": -0.91, "angle_from_the_leaving_atom": 175}, {"atoms": "Si2–C3", "group": "CH₃", "length_ang": 1.91, "bond_order": 0.76, "charge": -0.89, "angle_from_the_leaving_atom": 81}, {"atoms": "Si2–N4", "group": "NH₃", "length_ang": 2.0, "bond_order": 0.43, "charge": -0.77, "hydrogen_bonds_accepted": 0, "angle_from_the_leaving_atom": 85}, {"atoms": "Si2–F7", "group": "F", "length_ang": 1.714, "bond_order": 0.51, "charge": -0.65, "hydrogen_bonds_accepted": 0, "angle_from_the_leaving_atom": 83}, {"atoms": "Si2–F8", "group": "F", "length_ang": 1.731, "bond_order": 0.49, "charge": -0.6, "hydrogen_bonds_accepted": 1, "angle_from_the_leaving_atom": 77}]}, {"point": "the products' complex", "molecules": "SiC₂H₉NF₂ + SiH₅N + F⁻ + 3 H₂O", "free_energy_at_25_C_kJ_per_mol": {"ωB97M-V": -65.4, "PBE0-D3(BJ)": -48.5, "r²SCAN-D4": -64.1, "LC-ωPBE-D3(BJ)": -52.3, "ωB97M-V in C-PCM": -37.7}, "energy_without_thermal_terms_by_ωB97M-V_kJ_per_mol": -145.1, "centre": "Si2", "centre's_charge": 1.74, "centre's_neighbours": [{"atoms": "Si2–N5", "group": "NH₂(Si), which leaves", "length_ang": 4.519, "bond_order": 0, "charge": -1.01, "hydrogen_bonds_accepted": 1}, {"atoms": "Si2–C1", "group": "CH₃", "length_ang": 1.871, "bond_order": 0.81, "charge": -0.91}, {"atoms": "Si2–C3", "group": "CH₃", "length_ang": 1.87, "bond_order": 0.81, "charge": -0.91}, {"atoms": "Si2–N4", "group": "NH₃", "length_ang": 2.05, "bond_order": 0.39, "charge": -0.78, "hydrogen_bonds_accepted": 0}, {"atoms": "Si2–F7", "group": "F", "length_ang": 1.723, "bond_order": 0.5, "charge": -0.66, "hydrogen_bonds_accepted": 0}, {"atoms": "Si2–F9", "group": "F", "length_ang": 1.676, "bond_order": 0.56, "charge": -0.58, "hydrogen_bonds_accepted": 1}]}], "another_path": {"mechanism": "associative: the centre takes a new group, and the bond breaks afterwards", "points": ["the reactants' complex", "saddle 1", "intermediate 1", "saddle 2", "intermediate 2", {"point": "saddle 5", "what": "Between the two ends of its descents, Si2–N5 breaks.", "unstable_mode_per_cm": "42i", "that_mode_mostly_changes": ["Si2–N5"], "free_energy_at_25_C_kJ_per_mol": {"ωB97M-V": 30.5, "PBE0-D3(BJ)": 38.9, "r²SCAN-D4": 24.7, "LC-ωPBE-D3(BJ)": 37.0, "ωB97M-V in C-PCM": 53.7}, "energy_without_thermal_terms_by_ωB97M-V_kJ_per_mol": -62.1, "centre": "Si2", "centre's_charge": 1.67, "centre's_neighbours": [{"atoms": "Si2–N5", "group": "NH₂(Si), which leaves", "length_ang": 2.207, "bond_order": 0.32, "charge": -0.96, "hydrogen_bonds_accepted": 0}, {"atoms": "Si2–C1", "group": "CH₃", "length_ang": 1.89, "bond_order": 0.78, "charge": -0.91, "angle_from_the_leaving_atom": 168}, {"atoms": "Si2–C3", "group": "CH₃", "length_ang": 1.865, "bond_order": 0.84, "charge": -0.9, "angle_from_the_leaving_atom": 88}, {"atoms": "Si2–N4", "group": "NH₃", "length_ang": 1.857, "bond_order": 0.59, "charge": -0.8, "hydrogen_bonds_accepted": 0, "angle_from_the_leaving_atom": 81}, {"atoms": "Si2–F7", "group": "F", "length_ang": 1.667, "bond_order": 0.58, "charge": -0.58, "hydrogen_bonds_accepted": 1, "angle_from_the_leaving_atom": 79}]}, "the products' complex"]}, "net_reaction": {"about": "That bond's reaction with the neutral reagent, between separate molecules in the continuum with no explicit water, each at 1 mol/L but for water, which is pure. Against eight measured equilibria, ωB97M-V's net reactions are 28 kJ/mol (109%) too favourable for the four in which HF replaces a borate's OH, and 6 (47%) off on average for the rest. Against the NBS tables (Wagman et al., J. Phys. Chem. Ref. Data 11, Suppl. 2, 1982), ωB97M-V in SMD hydrates a lone HF 14 kJ/mol (43%) too weakly, and a water 4 kJ/mol (16%) too strongly, which by itself makes the side with HF too high.", "smiles": "C[Si](C)(N)N[SiH3] + F >> C[Si](C)(N)F + N[SiH3]", "free_energy_at_25_C_kJ_per_mol": {"ωB97M-V": -88.2, "PBE0-D3(BJ)": -82.3, "r²SCAN-D4": -91.3, "LC-ωPBE-D3(BJ)": -82.8, "CCSD(T)": -85.4, "ωB97M-V in C-PCM": -88.5}, "energy_without_thermal_terms_by_ωB97M-V_kJ_per_mol": -84.2}, "other_saddles_or_held_points": {"about": "These are the structures' own B3LYP-D4 energies, with no thermal terms, above the reactants' complex. None is on the paths above.", "list": [{"between": ["the products' complex", "an adduct"], "is_a_saddle": true, "energy_kJ_per_mol": 43.1, "changing_bonds_ang": ["Si–N 2.48"]}, {"between": ["the reactants' complex", "an adduct"], "is_a_saddle": true, "energy_kJ_per_mol": 77.7, "changing_bonds_ang": ["Si–F 2.35"]}]}, "starts_in_the_search": 10002, "series": ["Si–NHSiH₃, with NH₂ or CH₃ on the centre, in which what changes is the number of CH₃ groups on the centre", "Si(CH₃)₂(NH₂)–NHSiH₃ with each etchant"], "structures_ang": {"the separate cluster": ["C 0.897 -0.432 -1.919", "Si -0.226 0.006 -0.495", "C -1.504 1.267 -0.995", "N -1.025 -1.435 0.025", "N 0.718 0.642 0.831", "Si 0.964 -0.075 2.375", "H 0.323 -0.764 -2.800", "H 1.501 0.442 -2.215", "H 1.592 -1.239 -1.634", "H -2.058 0.946 -1.892", "H -2.231 1.432 -0.182", "H -1.025 2.236 -1.218", "H -0.502 -2.303 0.130", "H -1.777 -1.390 0.711", "H 1.195 1.532 0.678", "H 1.566 -1.434 2.292", "H 1.887 0.795 3.150", "H -0.295 -0.225 3.157"], "the reactants' complex": ["C 0.398 -1.376 -1.757", "Si 1.119 0.064 -0.848", "C 1.829 1.393 -1.919", "N -0.339 0.830 -0.015", "N 2.183 -0.413 0.404", "Si 3.646 0.279 1.007", "F -3.824 2.272 0.144", "F -1.460 -0.944 1.676", "F -2.670 1.133 -1.487", "O -3.040 -1.408 -0.447", "O 0.628 -2.482 1.962", "O -3.047 1.031 2.530", "H -0.405 -1.049 -2.437", "H -0.022 -2.114 -1.056", "H 1.179 -1.872 -2.354", "H 2.136 2.271 -1.329", "H 1.076 1.719 -2.654", "H 2.708 1.020 -2.468", "H -0.102 1.702 0.471", "H -1.129 1.039 -0.665", "H 1.808 -1.188 0.975", "H 4.531 -0.802 1.510", "H 4.327 1.012 -0.086", "H 3.429 1.235 2.129", "H -0.743 0.174 0.706", "H -3.297 1.754 -0.633", "H -2.948 -0.544 -0.900", "H -2.474 -1.308 0.354", "H 0.495 -3.248 1.386", "H -0.200 -1.938 1.862", "H -3.324 1.469 1.700", "H -2.468 0.286 2.239"], "saddle 1": ["C -1.616 -0.293 -1.211", "Si -0.433 -1.003 0.035", "C -1.092 -1.249 1.749", "N -0.457 -2.781 -0.633", "N 1.268 -0.788 -0.075", "Si 2.344 0.116 0.925", "F -0.174 1.441 0.700", "F 1.173 0.061 -3.447", "F 1.064 -2.150 -2.852", "O 0.686 3.330 2.294", "O -2.631 2.139 1.286", "O 0.621 2.220 -1.754", "H -1.870 0.753 -1.003", "H -2.544 -0.889 -1.191", "H -1.196 -0.357 -2.226", "H -1.115 -0.313 2.320", "H -0.471 -1.979 2.294", "H -2.119 -1.647 1.695", "H 0.045 -3.442 -0.030", "H 0.029 -2.772 -1.555", "H 1.703 -1.250 -0.876", "H 2.644 1.498 0.474", "H 3.648 -0.606 0.922", "H 1.852 0.162 2.321", "H -1.401 -3.158 -0.777", "H 1.114 -1.001 -3.160", "H 0.400 2.600 1.682", "H 1.632 3.440 2.120", "H -2.542 2.729 2.048", "H -1.700 1.873 1.064", "H 0.799 1.412 -2.276", "H 0.339 1.903 -0.862"], "intermediate 1": ["C 2.339 -1.988 -1.074", "Si 1.638 -0.607 -0.005", "C 2.529 1.051 0.022", "N 0.614 0.080 -1.694", "N 0.054 -0.798 0.747", "Si -0.220 -1.748 2.168", "F 2.378 -1.173 1.487", "F -3.382 1.467 -0.851", "F -3.424 1.655 1.442", "O -2.310 -0.952 -1.241", "O -0.665 1.859 1.670", "O -0.911 2.633 -1.037", "H 3.046 -2.626 -0.524", "H 1.524 -2.629 -1.452", "H 2.860 -1.576 -1.954", "H 3.377 1.052 0.723", "H 2.909 1.315 -0.978", "H 1.838 1.853 0.327", "H 1.259 0.237 -2.471", "H -0.096 -0.580 -2.022", "H -0.755 -0.795 0.116", "H 0.345 -3.123 2.122", "H 0.278 -1.094 3.404", "H -1.696 -1.890 2.306", "H -3.428 1.568 0.376", "H -0.699 2.495 -0.088", "H -2.745 -0.074 -1.119", "H -2.947 -1.593 -0.892", "H -0.373 0.956 1.395", "H -1.641 1.788 1.727", "H -1.818 2.265 -1.107", "H 0.124 0.973 -1.524"], "saddle 2": ["C 0.066 -2.613 -1.626", "Si 0.313 -0.921 -0.866", "C 0.168 0.674 -1.837", "N -1.708 -0.814 -0.503", "N 0.541 -0.849 0.956", "Si 0.117 -2.205 2.026", "F 2.071 -0.921 -1.011", "F 1.172 2.971 0.892", "F -2.470 1.646 0.615", "O -0.373 1.285 1.920", "O 3.189 1.515 0.016", "O -1.118 3.788 -0.271", "H 1.014 -3.074 -1.938", "H -0.440 -3.300 -0.927", "H -0.587 -2.525 -2.510", "H 0.957 0.734 -2.601", "H -0.809 0.796 -2.327", "H 0.305 1.526 -1.153", "H -2.010 0.097 -0.096", "H -2.199 -0.901 -1.398", "H 1.542 -0.667 1.104", "H -1.332 -2.466 1.899", "H 0.449 -1.799 3.410", "H 0.884 -3.414 1.651", "H 0.268 1.989 1.550", "H -1.685 3.025 0.000", "H -1.263 1.458 1.447", "H 0.041 0.222 1.441", "H 2.828 0.700 -0.377", "H 2.400 2.040 0.317", "H -0.236 3.555 0.105", "H -2.094 -1.550 0.094"], "intermediate 2": ["C 1.036 -0.978 -2.435", "Si 1.240 -0.337 -0.690", "C 2.498 -0.963 0.541", "N -0.091 -1.740 -0.030", "N 0.007 0.879 -0.007", "Si 0.490 2.600 0.201", "F 2.185 1.039 -1.206", "F -2.281 0.906 -1.303", "F -0.960 -0.307 2.250", "O 0.648 1.108 3.715", "O -2.480 -1.598 -1.895", "O -3.280 0.438 1.152", "H 1.915 -0.736 -3.050", "H 0.162 -0.491 -2.900", "H 0.865 -2.065 -2.470", "H 2.608 -2.057 0.472", "H 2.160 -0.735 1.566", "H 3.485 -0.500 0.397", "H 0.328 -2.673 -0.046", "H -0.405 -1.546 0.934", "H -0.347 0.509 0.912", "H -0.603 3.208 0.997", "H 0.558 3.255 -1.118", "H 1.753 2.691 0.955", "H -2.425 -0.613 -1.728", "H -0.883 0.875 -0.604", "H 0.257 1.992 3.753", "H 0.006 0.569 3.174", "H -0.937 -1.785 -0.621", "H -2.077 -1.728 -2.765", "H -2.456 0.151 1.615", "H -2.977 0.634 0.234"], "saddle 3": ["C 1.156 -1.160 -2.282", "Si 0.986 -0.275 -0.617", "C 2.550 -0.703 0.350", "N -0.075 -1.737 0.162", "N 0.120 0.846 0.728", "Si 0.874 2.427 1.112", "F 1.443 1.244 -1.317", "F -1.211 0.215 -1.414", "F -0.417 -0.875 2.755", "O -0.762 2.332 -2.844", "O -3.459 -0.515 -0.229", "O -2.929 -0.478 2.531", "H 0.464 -0.766 -3.040", "H 0.996 -2.248 -2.206", "H 2.183 -1.003 -2.654", "H 2.824 -1.756 0.168", "H 2.437 -0.578 1.439", "H 3.402 -0.082 0.029", "H 0.389 -2.635 0.005", "H -0.231 -1.630 1.185", "H -0.040 0.287 1.603", "H 0.351 2.828 2.440", "H 0.469 3.425 0.105", "H 2.338 2.272 1.194", "H -2.625 -0.226 -0.676", "H -0.816 1.002 0.329", "H -1.010 1.519 -2.325", "H 0.174 2.432 -2.611", "H -0.993 -1.790 -0.288", "H -3.253 -0.506 0.732", "H -1.948 -0.662 2.662", "H -3.388 -1.205 2.975"], "intermediate 3": ["C 1.687 -1.846 -1.698", "Si 1.094 -0.321 -0.700", "C 2.199 1.001 -1.541", "N -0.098 -1.523 0.392", "N 0.232 1.235 0.490", "Si -0.816 2.416 -0.326", "F 2.183 -0.495 0.668", "F -0.327 -0.050 -1.703", "F -1.153 -0.061 2.571", "O 1.366 -0.438 3.341", "O -2.927 -0.944 -1.291", "O -3.430 -0.237 1.368", "H 0.949 -2.665 -1.745", "H 2.618 -2.266 -1.277", "H 1.907 -1.554 -2.739", "H 3.206 0.573 -1.688", "H 2.331 1.936 -0.972", "H 1.815 1.273 -2.539", "H -0.554 -1.097 1.216", "H -0.838 -1.928 -0.186", "H 1.050 1.700 0.894", "H -0.967 3.603 0.556", "H -2.145 1.815 -0.539", "H -0.207 2.855 -1.596", "H -2.041 -0.583 -1.492", "H -0.278 0.843 1.306", "H 0.406 -0.297 3.150", "H 1.763 -0.472 2.449", "H 0.463 -2.303 0.740", "H -3.094 -0.676 -0.358", "H -2.565 -0.140 1.861", "H -3.831 0.644 1.386"], "saddle 4": ["C 1.739 -1.694 -2.257", "Si 1.187 -0.316 -1.076", "C 2.463 -0.382 0.345", "N -0.013 -1.506 -0.006", "N 0.283 1.513 0.343", "Si -0.713 2.696 -0.470", "F 1.944 0.988 -1.892", "F -0.283 0.121 -1.877", "F -1.245 -0.143 2.107", "O 0.551 -0.029 3.984", "O -2.929 -0.690 -1.657", "O -3.554 -0.051 0.982", "H 1.658 -2.696 -1.803", "H 2.797 -1.552 -2.537", "H 1.151 -1.705 -3.190", "H 3.025 -1.331 0.280", "H 2.008 -0.345 1.347", "H 3.192 0.440 0.277", "H -0.494 -1.029 0.781", "H -0.740 -1.939 -0.582", "H 1.135 1.902 0.750", "H -0.919 3.918 0.361", "H -2.043 2.106 -0.734", "H -0.078 3.134 -1.733", "H -2.010 -0.377 -1.764", "H -0.225 1.023 1.095", "H -0.134 -0.078 3.262", "H 1.399 -0.068 3.518", "H 0.529 -2.271 0.404", "H -3.160 -0.451 -0.729", "H -2.668 -0.058 1.450", "H -3.853 0.869 1.023"], "the products' complex": ["C -0.017 2.719 -0.825", "Si -1.198 1.359 -0.322", "C -2.611 0.763 -1.393", "N 0.034 -0.005 -1.231", "N -0.161 -2.307 2.110", "Si -1.725 -2.616 1.419", "F -2.177 2.363 0.680", "F 2.662 -0.197 -0.149", "F -0.823 0.463 1.044", "O 1.992 -2.740 0.235", "O 3.397 1.653 -1.829", "O 1.854 0.830 2.119", "H 0.894 2.664 -0.204", "H 0.300 2.608 -1.874", "H -0.456 3.718 -0.693", "H -2.968 -0.212 -1.017", "H -2.295 0.611 -2.437", "H -3.460 1.461 -1.378", "H 0.141 0.193 -2.229", "H -0.342 -0.955 -1.164", "H 0.060 -2.818 2.965", "H -2.843 -1.850 2.034", "H -1.704 -2.300 -0.029", "H -1.992 -4.065 1.596", "H 0.987 -0.038 -0.826", "H 2.199 0.445 1.269", "H 1.244 -2.658 0.874", "H 2.273 -1.805 0.076", "H 3.121 0.947 -1.182", "H 2.639 2.255 -1.864", "H 0.893 0.839 1.983", "H 0.083 -1.324 2.241"], "saddle 5": ["C 1.756 -1.768 -1.922", "Si 1.167 -0.607 -0.552", "C 2.652 -0.432 0.563", "N -0.152 -1.748 0.086", "N 0.110 0.787 0.793", "Si 0.826 2.365 1.157", "F 0.756 0.606 -1.619", "F -2.621 1.172 -0.063", "F -0.632 -1.208 2.627", "O -1.362 2.578 -1.891", "O -2.550 -1.083 -1.302", "O -2.984 -0.050 2.309", "H 0.960 -1.986 -2.655", "H 2.102 -2.728 -1.502", "H 2.602 -1.320 -2.469", "H 3.385 -1.225 0.353", "H 2.387 -0.466 1.630", "H 3.149 0.534 0.371", "H 0.096 -2.727 -0.090", "H -0.360 -1.636 1.122", "H -0.047 0.249 1.665", "H -0.235 3.336 1.518", "H 1.568 2.869 -0.018", "H 1.751 2.193 2.299", "H -2.623 -0.184 -0.866", "H -0.841 0.922 0.403", "H -1.896 2.093 -1.209", "H -0.571 2.023 -1.985", "H -1.051 -1.580 -0.426", "H -2.352 -0.898 -2.232", "H -2.110 -0.499 2.455", "H -2.879 0.419 1.449"]}, "run_times": ["search by a learned potential (OrbMol-v2) plus a model of solvation (32 atoms): 622 s on 32 vCPUs (AMD EPYC).", "convergence of saddles, with the descents to their ends, by B3LYP-D4 in C-PCM water, in PySCF, 7 runs (32 atoms): 404 to 2,068 s each on 8 vCPUs (AMD EPYC, Intel Xeon).", "relaxation of the lowest candidates by B3LYP-D4 in C-PCM water, in PySCF, 5 runs (32 atoms): 348 to 1,081 s each on 8 vCPUs (AMD EPYC, Intel Xeon).", "vibrations by B3LYP-D4 in C-PCM water, in PySCF, 10 runs (32 atoms): 567 to 1,243 s each on 32 vCPUs (AMD EPYC, Intel Xeon).", "def2-TZVPD single points in PySCF, in four functionals in SMD water, and in ωB97M-V also in C-PCM and a vacuum, 11 runs (32 atoms): 675 to 1,145 s each on 8 vCPUs (AMD EPYC, Intel Xeon).", "search by a learned potential (OrbMol-v2) plus a model of solvation, 3 runs (13 to 18 atoms): 31 to 416 s each on 16 vCPUs (AMD EPYC).", "relaxation of the lowest candidates by B3LYP-D4 in C-PCM water, in PySCF, 5 runs (2 to 18 atoms): 12 to 250 s each on 4 vCPUs (AMD EPYC, Intel Xeon).", "vibrations by B3LYP-D4 in C-PCM water, in PySCF (18 atoms): 185 s on 16 vCPUs (Intel Xeon).", "vibrations by B3LYP-D4 in C-PCM water, in PySCF, 4 runs (2 to 14 atoms): 7 to 177 s each on 4 vCPUs (AMD EPYC).", "search by a learned potential (OrbMol-v2) plus a model of solvation, 2 runs (2 to 7 atoms): 11 to 22 s each on 4 vCPUs (AMD EPYC).", "def2-TZVPD single points in PySCF, in four functionals in SMD water, and in ωB97M-V also in C-PCM and a vacuum, 5 runs (2 to 18 atoms): 11 to 236 s each on 4 vCPUs (AMD EPYC)."]}